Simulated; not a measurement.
{"formula": "Ti9Ta4Al11", "space_group": "Cmmm", "property": "magnetic ordering temperature, exchange couplings and magnons", "method": {"name": "r²SCAN linear response, with a classical Monte Carlo", "program": "The DFT code and UppASD 6.0.2"}, "notes": ["The spins are turned slightly, with all the electrons free to relax, and the energy is mapped on E = −Σ J e·e over pairs of unit vectors, so a positive J favours parallel spins.", "The response is on a k-mesh of 270 points, with 252 empty bands and a smearing of 0.1 eV.", "The model leaves out anisotropy, which can hold a collinear order against a small gain.", "The Curie–Weiss temperature is much rougher than an ordering temperature, and can have the wrong sign where couplings compete.", "A coupling's neighbours are the number of such pairs that an atom of its first site has, on average.", "An element's sites are numbered as they come in the structure.", "The values leave out spin–orbit coupling.", "The remaining notes are on the crystal's structure and ground state.", "r²SCAN can give a metal moments that are too large, or that the real one lacks, and can choose the wrong order."], "caution": "Some of these results are doubtful; see the notes after them.", "values": {"curie_temperature_K": null, "mean_field_temperature_K": null, "curie_weiss_temperature_K": 154, "model_keeps_the_order": false, "magnon_bandwidth_meV": null, "mean_spins_with_what_they_induce_μB": {"Ti1": 0.46, "Ti3": 0.45}, "chief_couplings": [{"pair": "Ti1–Ti1", "distance_Å": 2.79, "neighbours": 2, "J_meV": 22.2}, {"pair": "Ti3–Ti3", "distance_Å": 2.79, "neighbours": 2, "J_meV": 22.4}, {"pair": "Ti3–Ti3", "distance_Å": 4.19, "neighbours": 1, "J_meV": -9.4}, {"pair": "Ti3–Ti3", "distance_Å": 4.26, "neighbours": 1, "J_meV": -5.2}, {"pair": "Ti3–Ti3", "distance_Å": 5.03, "neighbours": 2, "J_meV": 5.0}, {"pair": "Ti3–Ti3", "distance_Å": 5.09, "neighbours": 2, "J_meV": 4.0}, {"pair": "Ti3–Ti3", "distance_Å": 5.58, "neighbours": 2, "J_meV": -4.8}, {"pair": "Ti1–Ti3", "distance_Å": 5.42, "neighbours": 8, "J_meV": -1.4}]}, "structure": {"cell": {"a": 16.898, "b": 16.743, "c": 2.79}, "sites": [["Ti", "2a", 0, 0, 0], ["Ti", "8p", 0.1193, 0.4151, 0], ["Ti", "8p", 0.1239, 0.2477, 0], ["Ta", "8p", 0.1365, 0.0846, 0], ["Al", "2c", 0.5, 0, 0.5], ["Al", "4h", 0.2588, 0, 0.5], ["Al", "4j", 0, 0.1516, 0.5], ["Al", "4j", 0, 0.3287, 0.5], ["Al", "8q", 0.2449, 0.3322, 0.5]], "relaxed_in": "r²SCAN", "starting_structure": "a calculated one from the Alexandria database"}, "ground_state": {"method": "r²SCAN", "program": "dft", "energy_above_hull_meV_per_atom": 69, "magnetic_order": "ferromagnetic", "kind_of_order_is_decided_in_this_method": false}, "notes_on_the_results": {"notes": ["In this calculation it is a metal. The moment on Ti2 (0.24 μB) counts as induced, and not as a spin.", "All of one atom's couplings add up to: Ti1 +45.1, Ti3 +38.5 meV. The model fades them out between 7 and 14 Å, and each sum is of the faded ones, though the chief couplings are given whole. Couplings that aren't listed change these sums markedly.", "Cooled in UppASD, the model ends in a spiral with a period of about 68 Å, 0.03 meV per spin below this order. That gain is 0.2% of the cooled state's energy. In that state the Ti3–Ti3 pairs at 4.19 Å that are parallel in this order have a mean cosine of −0.14, and the Ti3–Ti3 pairs at 5.03 Å that are parallel in this order have a mean cosine of −0.13.", "In a classical Monte Carlo (UppASD) the cooled state orders at 24 K, against 169 K in mean field. Since that state isn't the collinear order that was calculated, neither of its temperatures is given as a value. Couplings from small turns may not hold so far from the calculated order, so they suggest only that turning some spins would lower it. Moments this small change their size as they turn, which the model leaves out, so the temperatures may be wrong by a factor of two or more.", "The remaining notes are on the crystal's structure and ground state.", "The magnetic order is undecided, since the lowest states are too close to rank with confidence."]}, "run_times": {"this_property": ["r²SCAN single point (24 atoms, 40 k-points, spin-polarised, light settings): 77 s on 4 vCPUs (Intel Xeon).", "r²SCAN single point with exchange couplings (24 atoms, 270 k-points, spin-polarised): 2.5 h on 16 vCPUs (Intel Xeon).", "UppASD, classical Heisenberg Monte Carlo temperature scan with the model's ground state (5 spins and 371 couplings per cell, supercells of some thousands of spins): 45 s on 16 vCPUs (Intel Xeon).", "Together these used 40 vCPU-hours."]}}